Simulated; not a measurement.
{"formula": "AgNi2RuO6", "space_group": "R3", "property": "a calculation that gave no result", "of": {"calculation": "magnetocrystalline anisotropy", "settings": {"functional": "r2SCAN", "self-consistent": false}}, "method": {"name": "magnetocrystalline anisotropy, for the crystal as relaxed in r²SCAN+U (U = 2.4 eV on Ni)", "program": "dft"}, "notes": ["The remaining notes are on the crystal's structure and ground state.", "r²SCAN+U can choose the wrong magnetic order, or give one to a crystal that really has none."], "caution": "The crystal's structure or ground state is in some doubt; see the notes after the results.", "structure": {"cell": {"a": 5.136, "c": 14.003}, "sites": [["Ag", "3a", 0, 0, 0], ["Ni", "3a", 0, 0, 0.2038], ["Ni", "3a", 0, 0, 0.7073], ["Ru", "3a", 0, 0, 0.5067], ["O", "9b", 0.0023, 0.3485, 0.7778], ["O", "9b", 0.0597, 0.6915, 0.2689]], "relaxed_in": "r²SCAN+U (U = 2.4 eV on Ni)", "starting_structure": "a calculated one from the Alexandria database"}, "ground_state": {"method": "r²SCAN+U", "program": "dft", "energy_above_hull_meV_per_atom": 54, "magnetic_order": "ferrimagnetic"}, "notes_on_the_results": {"notes": ["The anisotropy is not settled, since the spins' response to spin–orbit coupling comes out unstable. An unstable response may be the method's fault, or the calculated collinear order may be no minimum.", "The remaining notes are on the crystal's structure and ground state.", "The crystal has moments on Ag and Ru, which have no U, and in our tests on such compounds the gap in r²SCAN+U was typically a third of HSE06's.", "The ground state leaves out spin–orbit coupling, which is strong on Ru, and can change or remove the moments, and with them the order and any gap."]}, "run_times": {"this_calculation": ["r²SCAN single point with force-theorem magnetic anisotropy, stopped by an error, 3 runs (10 atoms, 196 k-points, spin-polarised): 36 to 45 s each on 16 vCPUs (AMD EPYC), summing to 2.0 min."]}}